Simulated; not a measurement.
{"material": "Mo(110) on CaTiO₃(001) (orthorhombic perovskite structure)", "family": "metal films on oxides and halides", "design": {"metal": "Mo(110)", "substrate": "CaTiO3(001)"}, "interface": "Mo(110) on CaTiO₃(001) (orthorhombic perovskite structure)", "metal_structure": "bcc", "model": "A clean film on a clean face, at 0 K. It is strained to a common cell with at least six of its atoms to a layer, and never to a smaller one or a multiple of that, even where the two lattices match, so it usually meets the face at many different sites. The work of adhesion is the work to part them, or twice the metal's surface energy if that is less. The contact angle follows from it by the Young–Dupré equation.", "method": "r²SCAN+rVV10 with PAW at 450 eV, in the DFT code. The learned potential PET-MAD searched for the face's reconstruction and the film's placing, and DFT relaxed the lowest that it found, with the ceramic's lower half held and the film's outer layers rigid. There is no dipole correction. Each material's crystal and surface energy, and an insulator's band edges, were calculated once beforehand, and aren't among this design's timed runs.", "check_against_measurements": {"summary": "The work of adhesion was compared with published wetting, mostly read at second hand (Harding 1970, Ogino 1973, Li 1992, Gladkikh 2015, and others). Nearly all is of liquid drops, whose works were divided by 0.78, the median ratio of the liquids' measured tensions to the calculated surface energies. On 46 pairs, changes were 0.73 J/m² off, against 0.84 for predicting none, but changes of substrate alone were no better than predicting none, and Fe, Co and Ni on silica came out about 1 J/m² too low. So the least change is supported only for a change of metal. A single contact angle, fitted to all pairs, does better, at 0.60. Pairs that reacted in the laboratory were left out, though some are allowed here, such as Ti on MgO. The angle was not scored, and the height and the barrier are unchecked. Three pairs that were found later, on Y₂O₃ and BaTiO₃, were missed by 0.4 to 0.6 J/m², and leave those figures nearly as they are. Only 16 of the listed crystals were compared, so the rest are unchecked, as are films of Sb, Bi and compounds.", "properties": {"work of adhesion": {"bar": "missed, with an error in a change of 0.73 J/m² where at most 0.45 was allowed, and 73% of signs right where 80% were needed", "least_change_taken_as_resolved": "0.8 J/m²"}}, "failed": {"a work of adhesion's change between two substrates": "an error in a change of 0.68 J/m², against a bar of 0.45 and 0.60 for predicting no change"}}, "warnings": ["A barrier below about 1 eV may be no barrier at all, since r²SCAN's Fermi level stops near its own conduction edge, which lies up to 0.8 eV below HSE06's.", "There is no Hubbard U, and no spin unless the metal is a magnet, so electrons that pass to the oxide's cations are poorly described."], "caution": "Some of these results are doubtful; see the notes after them.", "work_of_adhesion_J_per_m2": 1.96, "work_to_part_J_per_m2": 1.96, "work_to_part_before_sides_relax_J_per_m2": 3.8, "work_to_part_by_PET_MAD_J_per_m2": 1.46, "given_back_as_sides_relax_J_per_m2": {"film": 0.17, "ceramic": 1.67}, "contact_angle_degrees": 115, "metal_surface_energy_J_per_m2": 3.37, "ceramic_surface_energy_mean_of_both_faces_J_per_m2": 1.35, "first_layer_above_highest_ceramic_atom_angstrom": 1.44, "first_layer_to_nearest_ceramic_atom": {"Mo–O": {"least_angstrom": 2.07, "mean_angstrom": 2.31, "film_atoms": 6, "film_atoms_near_the_least": 5, "near_means_within_angstrom": 0.35}, "Mo–Ca": {"least_angstrom": 3.04, "mean_angstrom": 3.41, "film_atoms": 6, "film_atoms_near_the_least": 3, "near_means_within_angstrom": 0.35}, "Mo–Ti": {"least_angstrom": 2.84, "mean_angstrom": 3.31, "film_atoms": 6, "film_atoms_near_the_least": 3, "near_means_within_angstrom": 0.35}}, "in_the_top_angstrom_of_a_cell_of_the_bare_face": "4 O, 2 Ca and 2 Ti", "area_angstrom2": 41.3, "film_principal_strains": [-0.0018, -0.012], "angle_as_laid_between_film_shortest_in_plane_bond_and_face_shortest_repeat_degrees": 0.0, "k_mesh": [5, 4, 1], "electron_barrier_with_HSE06_edges_eV": 0.04, "ceramic_HSE06_gap_on_its_mesh_eV": 3.94, "barrier_range_over_the_middle_atoms_eV": 0.88, "barrier_definition": "The bulk's HSE06 conduction edge, lined up on the electrostatic potential at the slab's middle atoms, less the slab's r²SCAN+rVV10 Fermi level. The range is the span of those atoms' line-ups. That span is between single sites of a thin, relaxed slab, and isn't the mean's error. In 173 test designs the innermost atoms alone moved the mean by at most about 0.25 eV.", "bulk_HSE06_and_r2SCAN_edges_seconds_on_16_CPUs": 83, "crystals": ["CaTiO₃ is indexed in Pnma, with a = 5.435 Å, b = 7.608 Å, c = 5.350 Å, as DFT relaxed it. It started from the Crystallography Open Database's entry 1567488, which PET-MAD relaxed first."], "structure_relaxed_by_PET_MAD": {"cell_angstrom": [[5.435, 0.0, 0.0], [0.0, 7.608, 0.0], [0.0, 0.0, 29.432]], "elements": ["O", "O", "O", "Ca", "Ti", "Ti", "Ca", "O", "O", "O", "O", "O", "O", "Ca", "Ti", "Ti", "Ca", "O", "O", "O", "O", "O", "O", "Ca", "Ti", "Ti", "Ca", "O", "O", "O", "O", "O", "O", "Ca", "Ti", "Ti", "Ca", "O", "O", "O", "Mo", "Mo", "Mo", "Mo", "Mo", "Mo", "Mo", "Mo", "Mo", "Mo", "Mo", "Mo", "Mo", "Mo", "Mo", "Mo", "Mo", "Mo", "Mo", "Mo", "Mo", "Mo", "Mo", "Mo"], "positions_angstrom": [[4.517, 3.744, 5.5], [4.517, 0.058, 5.5], [2.549, 5.705, 5.98], [0.227, 1.901, 6.401], [3.031, 7.555, 6.432], [3.031, 3.855, 6.432], [0.188, 5.705, 6.199], [2.591, 1.901, 6.447], [1.121, 3.99, 7.495], [1.121, 7.42, 7.495], [3.794, 4.058, 8.058], [3.794, 7.352, 8.058], [5.297, 1.902, 8.684], [2.568, 5.705, 9.132], [0.14, 0.014, 9.054], [0.14, 3.789, 9.054], [2.972, 1.901, 9.134], [0.127, 5.705, 9.452], [1.579, 3.496, 10.22], [1.579, 0.308, 10.22], [4.304, 3.507, 10.728], [4.294, 0.277, 10.698], [2.907, 5.692, 11.531], [0.171, 1.842, 11.814], [2.763, 0.032, 11.816], [2.776, 3.756, 11.771], [5.328, 5.75, 11.743], [2.519, 1.912, 12.135], [1.165, 4.195, 13.004], [1.178, 7.272, 12.941], [3.84, 3.819, 13.466], [3.88, 7.578, 13.421], [5.708, 1.918, 14.196], [2.65, 5.715, 14.19], [0.011, 7.629, 14.644], [-0.017, 3.814, 14.482], [2.647, 1.835, 14.434], [5.071, 5.711, 14.979], [1.703, 4.013, 15.789], [1.74, -0.233, 15.563], [4.686, 5.825, 17.048], [7.629, 5.825, 17.179], [6.59, 8.325, 17.31], [5.777, 10.87, 17.245], [4.003, 8.375, 17.338], [8.54, 10.849, 17.258], [3.933, 4.492, 19.415], [6.622, 4.517, 19.405], [5.745, 7.02, 19.426], [4.832, 9.566, 19.499], [8.461, 7.025, 19.451], [7.55, 9.587, 19.46], [4.835, 5.767, 21.709], [7.552, 5.767, 21.709], [6.646, 8.303, 21.709], [5.741, 10.838, 21.709], [3.929, 8.303, 21.709], [8.458, 10.838, 21.709], [3.929, 4.499, 23.932], [6.646, 4.499, 23.932], [5.741, 7.035, 23.932], [4.835, 9.571, 23.932], [8.458, 7.035, 23.932], [7.552, 9.571, 23.932]]}, "structure_relaxed_by_DFT": {"cell_angstrom": [[5.435, 0.0, 0.0], [0.0, 7.608, 0.0], [0.0, 0.0, 29.432]], "elements": ["O", "O", "O", "Ca", "Ti", "Ti", "Ca", "O", "O", "O", "O", "O", "O", "Ca", "Ti", "Ti", "Ca", "O", "O", "O", "O", "O", "O", "Ca", "Ti", "Ti", "Ca", "O", "O", "O", "O", "O", "O", "Ca", "Ti", "Ti", "Ca", "O", "O", "O", "Mo", "Mo", "Mo", "Mo", "Mo", "Mo", "Mo", "Mo", "Mo", "Mo", "Mo", "Mo", "Mo", "Mo", "Mo", "Mo", "Mo", "Mo", "Mo", "Mo", "Mo", "Mo", "Mo", "Mo"], "positions_angstrom": [[4.517, 3.744, 5.5], [4.517, 0.058, 5.5], [2.549, 5.705, 5.98], [0.227, 1.901, 6.401], [3.031, 7.555, 6.432], [3.031, 3.855, 6.432], [0.188, 5.705, 6.199], [2.591, 1.901, 6.447], [1.121, 3.99, 7.495], [1.121, 7.42, 7.495], [3.794, 4.058, 8.058], [3.794, 7.352, 8.058], [5.297, 1.902, 8.684], [2.568, 5.705, 9.132], [0.14, 0.014, 9.054], [0.14, 3.789, 9.054], [2.972, 1.901, 9.134], [0.127, 5.705, 9.452], [1.579, 3.496, 10.22], [1.579, 0.308, 10.22], [4.313, 3.501, 10.709], [4.305, 0.288, 10.687], [2.904, 5.696, 11.516], [0.177, 1.868, 11.812], [2.777, 0.034, 11.785], [2.78, 3.752, 11.765], [5.326, 5.729, 11.733], [2.51, 1.901, 12.133], [1.175, 4.187, 12.99], [1.167, 7.25, 12.943], [3.865, 3.812, 13.454], [3.888, 7.573, 13.416], [5.728, 1.91, 14.225], [2.669, 5.701, 14.172], [0.052, 7.622, 14.529], [0.011, 3.84, 14.469], [2.684, 1.839, 14.409], [5.086, 5.708, 14.952], [1.734, 4.032, 15.77], [1.728, -0.277, 15.557], [4.688, 5.854, 17.027], [7.653, 5.825, 17.177], [6.609, 8.335, 17.278], [5.777, 10.898, 17.238], [4.019, 8.395, 17.319], [8.531, 10.848, 17.242], [3.94, 4.527, 19.417], [6.653, 4.539, 19.403], [5.772, 7.05, 19.416], [4.845, 9.598, 19.479], [8.481, 7.076, 19.44], [7.56, 9.621, 19.456], [4.852, 5.796, 21.68], [7.569, 5.796, 21.68], [6.664, 8.331, 21.68], [5.758, 10.867, 21.68], [3.946, 8.331, 21.68], [8.475, 10.867, 21.68], [3.946, 4.528, 23.902], [6.664, 4.528, 23.902], [5.758, 7.064, 23.902], [4.852, 9.599, 23.902], [8.475, 7.064, 23.902], [7.569, 9.599, 23.902]]}, "notes_on_the_results": {"warnings": ["The ceramic's top, from which the height is taken, is at its highest O, and 0.38 Å above the bare face's. Of the atoms in its outer 1 Å, 2 of 4 O have risen by 0.16 to 0.38 Å, 1 of 4 O has sunk by 0.21 Å and 1 of 2 Ca has sunk by 0.53 Å. The rest have kept their heights within 0.1 Å."]}, "run_times": ["search of a film's placings with PET-MAD (64 atoms): 49 s on 16 vCPUs (AMD EPYC).", "r²SCAN+rVV10 relaxation of a slab, 5 runs (24 to 64 atoms): 91 to 435 s each on 16 vCPUs (AMD EPYC, Intel Xeon).", "r²SCAN+rVV10 levels of a slab (64 atoms): 41 s on 16 vCPUs (AMD EPYC)."]}